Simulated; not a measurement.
{"formula": "Cs2LiYCl6", "space_group": "Fm-3m", "property": "phonon spectrum", "method": {"name": "harmonic phonons by finite displacements in r²SCAN+rVV10", "program": "The DFT code for the forces and phonopy 4.13 for the interpolation, with our own scripts for the force constants and sums", "known_error": "In our tests of r²SCAN on insulators without moments, the highest optical frequency at Γ, without any longitudinal shift, was typically 1.3% from the measured one (91 crystals) and the entropy at 298 K 1.2% (62), with nine in ten within about 6 and 4%, but one soft polar mode was 30% too low."}, "notes": ["The force constants are from frozen waves at 6 distinct wavevectors, on a superlattice that is at least 20 Å across.", "The LO–TO splitting is from Born charges and ε∞ found by perturbation theory with r²SCAN.", "The optical frequencies at Γ are without the shift of the longitudinal modes.", "The sums over the modes are given whether or not the crystal survives to each temperature, and leave out anharmonicity and thermal expansion.", "An instability between the calculated wavevectors could be missed, as could a weak one to a uniform strain.", "The Debye temperature is that of a Debye spectrum with the same mean frequency, and can lie far from the usual one, which rests on the sound waves.", "The dispersion's lines are in the reciprocal axes of the conventional cell, and run from Γ up to the wave that doubles the primitive cell. A point with * is interpolated, which is least sure for the lowest branches, and can make a real mode imaginary. At ζ = 0 the longitudinal modes have their shift for that direction.", "The remaining notes are on the crystal's structure and ground state.", "The gap of a halide in r²SCAN+rVV10 is typically 25 to 35% too narrow, by our tests."], "values": {"has_imaginary_modes": false, "highest_frequency_cm-1": 308, "optical_frequencies_at_gamma_cm-1": [53, 53, 53, 55, 55, 55, 71, 71, 71, 98, 98, 98, 126, 126, 126, 140, 140, 140, 214, 214, 214, 215, 215, 271, 271, 271, 290], "highest_longitudinal_frequency_at_gamma_cm-1": 306, "frequencies_at_zone_boundary_cm-1": {"L": [39, 39, 49, 49, 55, 58, 72, 72, 78, 81, 81, 82, 96, 110, 110, 128, 128, 129, 129, 134, 150, 213, 213, 232, 232, 234, 247, 247, 297, 308], "X": [49, 49, 51, 51, 52, 55, 67, 70, 70, 90, 102, 102, 103, 105, 105, 117, 117, 122, 122, 124, 147, 212, 212, 214, 216, 259, 270, 270, 277, 278]}, "dispersion_cm-1": {"(ζ, 0, 0)": {"ζ = 0": [0, 0, 0, 53, 53, 53, 55, 55, 55, 71, 71, 76, 98, 98, 98, 126, 126, 141, 141, 141, 150, 214, 214, 215, 215, 253, 271, 271, 290, 306], "ζ = 1/2": [32, 32, 48, 54, 54, 54, 54, 70, 70, 74, 74, 89, 100, 102, 102, 124, 124, 133, 133, 140, 144, 213, 213, 216, 225, 233, 271, 271, 289, 297], "ζ = 1": [49, 49, 51, 51, 52, 55, 67, 70, 70, 90, 102, 102, 103, 105, 105, 117, 117, 122, 122, 124, 147, 212, 212, 214, 216, 259, 270, 270, 277, 278]}, "(ζ, ζ, 0)": {"ζ = 0": [0, 0, 0, 53, 53, 53, 55, 55, 55, 71, 71, 76, 98, 98, 98, 126, 126, 141, 141, 141, 150, 214, 214, 215, 215, 253, 271, 271, 290, 306], "ζ = 1/2": [37, 43, 52, 52, 55, 57, 71, 72, 75, 78, 81, 88, 93, 103, 111, 123, 126, 129, 132, 138, 144, 213, 213, 223, 232, 232, 247, 272, 290, 301], "ζ = 1": [49, 49, 51, 51, 52, 55, 67, 70, 70, 90, 102, 102, 103, 105, 105, 117, 117, 122, 122, 124, 147, 212, 212, 214, 216, 259, 270, 270, 277, 278]}, "(ζ, ζ, ζ)": {"ζ = 0": [0, 0, 0, 53, 53, 53, 55, 55, 55, 71, 71, 76, 98, 98, 98, 126, 126, 141, 141, 141, 150, 214, 214, 215, 215, 253, 271, 271, 290, 306], "ζ = 1/4*": [25, 25, 46, 53, 53, 55, 62, 64, 64, 76, 76, 81, 93, 103, 103, 125, 125, 137, 137, 139, 151, 212, 212, 222, 222, 242, 262, 262, 294, 306], "ζ = 1/2": [39, 39, 49, 49, 55, 58, 72, 72, 78, 81, 81, 82, 96, 110, 110, 128, 128, 129, 129, 134, 150, 213, 213, 232, 232, 234, 247, 247, 297, 308]}}, "density_of_states": {"bin_width_cm-1": 20, "percent_of_modes": [0, 3, 17, 12, 11, 8, 15, 4, 0, 0, 9, 6, 3, 5, 5, 2]}, "mean_frequency_cm-1": 136, "mean_frequency_by_element_cm-1": {"Cs": 55, "Li": 219, "Y": 160, "Cl": 145}, "debye_temperature_of_the_mean_frequency_K": 261, "widest_gap_cm-1": 61, "branch_groups": [{"branches": 15, "range_cm-1": [0, 111], "kinetic_energy_percent": {"Cl": 52, "Cs": 40}}, {"branches": 6, "range_cm-1": [117, 151], "kinetic_energy_percent": {"Cl": 85, "Y": 12}}, {"branches": 9, "range_cm-1": [212, 308], "kinetic_energy_percent": {"Cl": 56, "Li": 31, "Y": 12}}], "zero_point_energy_meV_per_atom": 25.3, "vibrational_free_energy_meV_per_atom": {"50 K": 24, "100 K": 18, "200 K": -8, "298 K": -45, "600 K": -201, "1000 K": -468}, "vibrational_entropy_J_per_K_mol_atoms": {"50 K": 6.9, "100 K": 17.0, "200 K": 31.3, "298 K": 40.6, "600 K": 57.6, "1000 K": 70.2}, "isochoric_heat_capacity_J_per_K_mol_atoms": {"50 K": 10.9, "100 K": 18.0, "200 K": 22.6, "298 K": 23.8, "600 K": 24.7, "1000 K": 24.8}, "isochoric_specific_heat_at_298_K_J_per_g_K": 0.415, "mean_on_site_force_constant_N_per_m": {"Cs": 26, "Li": 20, "Y": 176, "Cl": 55}, "rms_displacement_along_one_axis_at_298_K_Å": {"Cs": 0.15, "Li": 0.174, "Y": 0.107, "Cl": 0.149}, "rms_displacement_along_one_axis_at_0_K_Å": {"Cs": 0.05, "Li": 0.108, "Y": 0.042, "Cl": 0.065}}, "structure": {"cell": {"a": 10.387}, "sites": [["Cs", "8c", 0.25, 0.25, 0.25], ["Li", "4a", 0, 0, 0], ["Y", "4b", 0.5, 0.5, 0.5], ["Cl", "24e", 0.2474, 0, 0]], "relaxed_in": "r²SCAN+rVV10", "starting_structure": "a measured one from the Crystallography Open Database"}, "ground_state": {"method": "r²SCAN+rVV10", "program": "dft", "energy_above_hull_meV_per_atom": 0, "magnetic_order": "none"}, "notes_on_the_results": {"notes": ["The zone's boundary is listed only where a wave doubles the cell. The softest mode there has 62% of its kinetic energy on Cs, 26% on Cl and 12% on Y, and moves the atoms mostly across the wavevector. Cs moves furthest."]}, "run_times": {"this_property": ["r²SCAN+rVV10 single point, 5 runs (10 atoms, 4×4×4 k-mesh): 12 to 24 s each on 4 vCPUs (AMD EPYC), summing to 99 s.", "r²SCAN+rVV10 single point, 20 runs: from 9 s (20 atoms, 32 k-points) to 25 s (40 atoms, 16 k-points) on 16 vCPUs (AMD EPYC), summing to 5.9 min.", "r²SCAN DFPT permittivity and Born charges with their ground state (10 atoms, 3×3×3 k-mesh, further k-points of its own for the field's response): 18 s on 4 vCPUs (AMD EPYC).", "phonopy, phonon spectrum and thermal properties from given force constants (10 atoms): 2 s on 4 vCPUs (AMD EPYC).", "phonopy, phonon density of states from given force constants (10 atoms): 2 s on 4 vCPUs (AMD EPYC).", "phonopy, phonon dispersion from given force constants (10 atoms): 1 s on 4 vCPUs (AMD EPYC).", "Together these used 1.7 vCPU-hours."]}}